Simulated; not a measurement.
{"formula": "Rb2KMg3H9", "space_group": "R-3m", "property": "band gap", "method": {"name": "HSE06, without phonons or spin–orbit coupling, but for the values that name the coupling", "program": "dft", "known_error": "In our tests on 150 semiconductors to which it gave 1 to 4 eV, HSE06 missed the measured gap by 0.3 eV on average, and was up to about 1 eV too narrow in ionic ones."}, "notes": ["Coordinates of k are in the reciprocal axes of the conventional cell."], "structure": {"cell": {"a": 5.912, "c": 21.936}, "sites": [["Rb", "6c", 0, 0, 0.2146], ["K", "3a", 0, 0, 0], ["Mg", "3b", 0, 0, 0.5], ["Mg", "6c", 0, 0, 0.3786], ["H", "9e", 0.5, 0, 0], ["H", "18h", 0.1442, 0.8558, 0.5592]], "relaxed_in": "r²SCAN", "starting_structure": "a calculated one, made by putting other elements into a structure from the Materials Project or the Crystallography Open Database and relaxing it with the learned potential PET-OMat"}, "values": {"band_gap_eV": 3.93, "gap_type": "indirect", "valence_top_at": "zone-boundary point k = (0.5, 0, 0.5)", "conduction_bottom_at": "zone-boundary point k = (0, 0, 1.5)", "least_direct_gap_eV": 4.59, "least_direct_gap_at": "zone-boundary point k = (0.5, 0, 0.5)", "band_gap_with_spin_orbit_eV": 3.93}, "ground_state": {"method": "r²SCAN", "program": "dft", "energy_above_hull_meV_per_atom": 14, "band_gap_eV": 3.53, "magnetic_order": "none"}, "notes_on_the_results": {"notes": ["Spin–orbit coupling doesn't change the gap in r²SCAN on this structure, and so is taken not to change HSE06's."]}, "run_times": {"this_property": ["HSE06 single point with band energies (15 atoms, 25 k-points, bands at 3 k-points): 8 s on 16 vCPUs (AMD EPYC).", "r²SCAN+SOC single point with band energies (15 atoms, 50 k-points, with a search for the band edges over many further k-points): 7 s on 16 vCPUs (Intel Xeon).", "Together these used 4.0 vCPU-minutes.", "Of these, the runs added for a study of the band edges with spin–orbit coupling (methods run: r²SCAN+SOC) used 1.9 vCPU-minutes.", "A calculation may also rest on runs that weren't added for it."]}}